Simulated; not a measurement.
{"material": "HfN on InGaAs₂(110)", "family": "semiconductors under one contact", "design": {"semiconductor": "InGaAs2", "face": "(110)", "contact": "HfN"}, "name": "HfN on InGaAs₂(110)", "semiconductor": "InGaAs2", "semiconductor_face": "(110)", "contact": "HfN", "contact_structure": "rock salt", "contact_space_group": "Fm-3m", "spin": "none, so any magnetic order is left out", "terminating_element": null, "segregated_element": null, "method": "Periodic cells of alternating semiconductor and contact, each with two interfaces and its own orientation of the contact, which takes the strain. The learned potential PET-MAD chose each cell's endings and arrangement. Our DFT code then relaxed all but the semiconductor's middle in r²SCAN (PAW, 480 eV). A barrier joins r²SCAN's Fermi level to the bulk's HSE06 band edges through the electrostatic potential in that middle, with spin–orbit coupling in the valence edge. It and the interface energy are means of the cell's two interfaces. The interface energy is against the bulk semiconductor and the strained contact, whose strain energy is the learned potential's, at the chemical potentials given, which are in the middle of any range that is left free, and against the pure element for any added atoms. That with no reservoir has each cell at the potentials that favour it least, of those that the two crystals allow with the difference between the two mixed elements held as given. A relaxation has settled once its forces are under 0.12 eV/Å and the next step promises under 0.03 eV, or once they are under 0.35 eV/Å and two steps have gained under 0.03 eV.", "check_against_measurements": {"summary": "The calculated electron barriers were compared with 84 published values, for cleanly laid metals and a few silicides on 16 semiconductors, and their difference between two semiconductors under one contact was 0.42 eV off (root mean square), or 0.38 eV without two partly finished cases. Diamond, SiC, GaN and ZnO were then set aside, as their barriers had been 0.6 to 1.2 eV off in separate checks of changing the contact, and on the other eleven it was 0.30 eV off, against 0.58 eV for predicting none, with barriers that were 0.16 eV too low on average, and nearly 0.4 eV on ZnS, ZnTe and CdTe. The difference between two contacts on one III–V crystal was worse than predicting none, and so was that between two nitrides or other such compounds on Si or Ge. On Ge, counting a later comparison, six of the seven contacts that were calculated under 0.35 eV measure 0.49 to 0.60. The ordered alloys, InAs, GaSb, AlSb, AlP, BP, BAs, BeTe, CdSe, the polar faces of CdS, compound contacts on any of these but Si and Ge, hole barriers, interface energies and the effect of changing the face are unchecked.", "properties": {"electron barrier": {"bar": "missed, with an error in a change of 0.42 eV, against a bar of 0.40 and 1.50 for predicting no change, once two partly finished cases are counted", "least_change_taken_as_resolved": "0.45 eV"}}, "failed": {"a barrier's change between two contacts on one III–V crystal": "an error in a change of 0.22 eV, against a bar of 0.40 and 0.17 for predicting no change", "a barrier's change between two nitrides or other such compounds on Si or Ge": "an error in a change of 0.36 eV, against a bar of 0.40 and 0.26 for predicting no change"}}, "notes": ["arsenic's chemical potential is against its layers as r²SCAN relaxed them, which lie much further apart than in grey arsenic", "every interface is clean and at 0 K; the search lets the outer 3 to 4 Å of each crystal mix, which for a reactive metal can take up most or all of the contact, as that may be only 11 Å thick", "the search is short and can miss the lowest arrangement, and the barriers have no image lowering or band bending", "the k-mesh is shifted to leave out the zone's centre, so states at a band's very edge aren't sampled; a negative barrier means that the Fermi level lies in the band, and its size is rough", "VASP supplied the band edges' small steps from the k-mesh to the true extrema, and the spin–orbit shift", "the two mixed elements' chemical potentials differ as the energies of formation of InAs and GaAs do, or as nearly as the contact allows", "InGaAs₂ is an ordered crystal, which stands for the alloy with equal parts"], "caution": "Some of these results are doubtful; see the notes after them.", "electron_barrier_eV": -0.04, "hole_barrier_eV": 0.56, "hse06_band_gap_eV": 0.52, "interface_energy_J_per_m2": 1.44, "interface_energy_with_no_reservoir_J_per_m2": 2.03, "values_are": "means over the cells", "cells_without_a_result": 0, "barrier_standard_error_eV": 0.1, "barrier_standard_error_is": "from these cells' scatter", "chemical_potentials_against_the_elements_eV": {"In": -0.36, "Ga": -0.49, "As": -0.36, "Hf": -1.88, "N": -1.88}, "cells": [{"contact_face": "(111)", "contact_strains_percent": [4.0, -3.0], "area_angstrom2": 98.4, "formula": "As48Ga28Hf55In24N63", "electron_barrier_eV": -0.1, "hole_barrier_eV": 0.62, "interface_energy_J_per_m2": 1.56, "rough_electron_barriers_at_the_semiconductors_upper_and_lower_faces_from_the_field_in_its_middle_eV": [0.16, -0.36], "k_mesh": [4, 2, 1], "largest_force_eV_per_angstrom": 0.078, "relaxation_settled": true, "thickest_mixed_layer_angstrom": 0.0, "contact_atoms": 118, "contact_atoms_over_3.6_angstrom_from_the_semiconductors": 79, "structure_from_the_learned_potential": {"lattice_angstrom": [[8.308, 0.0, 0.0], [0.0, 11.84, 0.0], [-0.126, -1.106, 40.175]], "species": ["N", "N", "N", "N", "N", "N", "N", "N", "N", "N", "N", "Hf", "Hf", "Hf", "Hf", "Hf", "Hf", "Hf", "Hf", "Hf", "Hf", "Hf", "N", "N", "N", "N", "N", "N", "N", "N", "N", "As", "Ga", "As", "Ga", "Ga", "As", "Ga", "As", "In", "As", "In", "As", "In", "As", "In", "Ga", "Ga", "Ga", "As", "Ga", "As", "As", "As", "As", "In", "As", "In", "As", "In", "As", "In", "Ga", "As", "Ga", "As", "Ga", "As", "Ga", "As", "As", "In", "As", "In", "As", "In", "As", "In", "Ga", "As", "Ga", "As", "Ga", "As", "Ga", "As", "As", "In", "As", "In", "As", "In", "As", "In", "Ga", "As", "Ga", "As", "Ga", "As", "Ga", "As", "As", "As", "As", "As", "In", "In", "In", "In", "Ga", "Ga", "Ga", "Ga", "As", "As", "As", "As", "As", "As", "As", "In", "As", "In", "In", "In", "Ga", "Ga", "Ga", "Ga", "As", "N", "N", "N", "N", "N", "N", "N", "N", "N", "N", "Hf", "Hf", "Hf", "Hf", "Hf", "Hf", "Hf", "Hf", "Hf", "Hf", "Hf", "N", "N", "N", "N", "N", "N", "N", "N", "N", "N", "N", "Hf", "Hf", "Hf", "Hf", "Hf", "Hf", "Hf", "Hf", "Hf", "Hf", "Hf", "N", "N", "N", "N", "N", "N", "N", "N", "N", "N", "N", "Hf", "Hf", "Hf", "Hf", "Hf", "Hf", "Hf", "Hf", "Hf", "Hf", "Hf", "N", "N", "N", "N", "N", "N", "N", "N", "N", "N", "N", "Hf", "Hf", "Hf", "Hf", "Hf", "Hf", "Hf", "Hf", "Hf", "Hf", "Hf"], "cartesian_positions_angstrom": [[0.269, 5.428, -15.251], [2.533, 3.277, -15.224], [1.749, 11.854, -15.188], [6.297, 7.591, -15.191], [4.808, 1.131, -15.209], [5.524, 4.341, -15.182], [3.279, 6.474, -15.182], [7.072, 10.779, -15.178], [4.046, 9.752, -15.166], [7.808, 2.215, -15.186], [0.983, 8.657, -15.135], [0.048, 0.418, -13.912], [1.511, 6.83, -13.886], [5.319, 11.09, -13.826], [6.779, 5.8, -13.866], [3.154, 1.541, -13.821], [0.79, 3.604, -13.836], [4.597, 7.99, -13.792], [6.106, 2.697, -13.736], [2.27, 10.12, -13.76], [3.757, 4.732, -13.669], [7.624, 8.978, -13.59], [3.514, 11.512, -12.887], [5.795, 9.366, -12.86], [4.28, 2.936, -12.877], [7.382, 4.115, -12.806], [5.034, 6.136, -12.787], [1.303, 1.804, -12.802], [1.87, 5.038, -12.769], [0.462, 10.538, -12.731], [8.034, 7.054, -12.742], [2.702, 8.163, -11.849], [0.264, 5.486, -11.622], [6.38, 0.94, -11.619], [3.955, 11.911, -11.067], [0.062, 11.421, -11.018], [1.77, 1.394, -11.005], [4.715, 6.722, -10.98], [4.237, 4.715, -9.464], [6.227, 2.932, -9.61], [8.23, 4.703, -9.366], [6.019, 8.537, -9.55], [4.191, 10.446, -9.182], [2.104, 8.896, -9.313], [8.131, 10.1, -9.1], [2.08, 3.27, -9.214], [4.236, 5.854, -7.25], [8.249, 11.829, -7.244], [4.165, 11.898, -7.206], [6.232, 1.437, -7.384], [-0.008, 6.016, -7.191], [2.052, 1.387, -7.335], [2.148, 7.225, -7.307], [6.216, 7.294, -7.238], [0.0, 10.478, -5.193], [6.231, 8.88, -5.193], [0.0, 4.557, -5.193], [6.231, 2.96, -5.193], [4.154, 10.478, -5.193], [2.077, 8.88, -5.193], [4.154, 4.557, -5.193], [2.077, 2.96, -5.193], [0.0, 0.0, -3.116], [6.231, 7.283, -3.116], [0.0, 5.92, -3.116], [6.231, 1.363, -3.116], [4.154, 0.0, -3.116], [2.077, 7.283, -3.116], [4.154, 5.92, -3.116], [2.077, 1.363, -3.116], [0.0, 10.478, -1.038], [6.231, 8.88, -1.038], [0.0, 4.557, -1.038], [6.231, 2.96, -1.038], [4.154, 10.478, -1.038], [2.077, 8.88, -1.038], [4.154, 4.557, -1.038], [2.077, 2.96, -1.038], [0.0, 0.0, 1.038], [6.231, 7.283, 1.038], [0.0, 5.92, 1.038], [6.231, 1.363, 1.038], [4.154, 0.0, 1.038], [2.077, 7.283, 1.038], [4.154, 5.92, 1.038], [2.077, 1.363, 1.038], [0.0, 10.478, 3.116], [6.231, 8.88, 3.116], [0.0, 4.557, 3.116], [6.231, 2.96, 3.116], [4.154, 10.478, 3.116], [2.077, 8.88, 3.116], [4.154, 4.557, 3.116], [2.077, 2.96, 3.116], [0.0, 0.0, 5.193], [6.231, 7.283, 5.193], [0.0, 5.92, 5.193], [6.231, 1.363, 5.193], [4.154, 0.0, 5.193], [2.077, 7.283, 5.193], [4.154, 5.92, 5.193], [2.077, 1.363, 5.193], [4.18, 10.475, 7.242], [8.257, 4.522, 7.238], [8.302, 10.488, 7.252], [4.174, 4.504, 7.247], [2.092, 8.913, 7.262], [2.046, 2.977, 7.267], [6.252, 8.871, 7.27], [6.211, 2.828, 7.407], [4.136, 11.901, 9.256], [0.133, 5.906, 9.259], [8.118, 11.909, 9.271], [4.252, 5.896, 9.268], [2.0, 1.343, 9.306], [2.176, 7.304, 9.328], [6.311, 7.254, 9.348], [6.143, 1.498, 9.685], [8.113, 10.187, 11.228], [3.922, 10.62, 11.382], [0.481, 4.593, 11.401], [5.834, 8.78, 11.473], [4.206, 4.788, 11.536], [2.428, 2.694, 11.534], [2.058, 8.726, 11.59], [6.535, 3.988, 12.574], [1.726, 6.203, 12.787], [4.418, 6.97, 12.816], [3.582, 0.726, 12.904], [7.649, 11.567, 13.06], [6.029, 1.472, 13.574], [1.563, 5.804, 14.69], [6.814, 4.692, 14.719], [4.554, 6.829, 14.734], [0.027, 11.177, 14.767], [3.072, 0.411, 14.755], [7.588, 7.928, 14.777], [2.304, 8.998, 14.822], [0.79, 2.542, 14.807], [3.829, 3.59, 14.838], [5.348, 10.102, 14.858], [1.998, 3.961, 15.63], [0.482, 9.31, 15.657], [8.007, 6.14, 15.634], [5.782, 8.286, 15.652], [3.496, 10.406, 15.674], [1.243, 0.775, 15.697], [4.996, 5.005, 15.702], [2.749, 7.233, 15.729], [7.345, 2.945, 15.761], [4.253, 1.84, 15.81], [6.504, 11.442, 15.858], [0.275, 4.345, 17.129], [7.856, 1.13, 17.17], [5.579, 3.286, 17.17], [2.569, 2.195, 17.164], [1.035, 7.583, 17.172], [6.338, 6.51, 17.165], [7.095, 9.758, 17.175], [3.306, 5.437, 17.18], [1.81, 10.83, 17.187], [4.069, 8.65, 17.182], [4.806, 11.889, 17.201], [4.557, 6.867, 18.487], [1.52, 5.78, 18.472], [6.814, 4.707, 18.483], [5.299, 10.094, 18.504], [2.284, 9.026, 18.49], [7.568, 7.951, 18.48], [6.072, 1.493, 18.49], [3.054, 0.403, 18.498], [0.03, 11.186, 18.498], [3.802, 3.636, 18.493], [0.784, 2.556, 18.486], [5.025, 5.067, 19.75], [2.005, 3.993, 19.745], [7.3, 2.91, 19.753], [5.777, 8.289, 19.754], [2.752, 7.21, 19.738], [8.045, 6.147, 19.741], [6.538, 11.52, 19.757], [3.509, 10.438, 19.762], [0.492, 9.367, 19.748], [4.277, 1.833, 19.759], [1.254, 0.758, 19.76], [3.985, 8.638, 21.078], [0.966, 7.57, 21.08], [6.249, 6.49, 21.074], [4.744, 11.868, 21.08], [1.719, 10.79, 21.075], [7.009, 9.715, 21.079], [5.502, 3.264, 21.072], [2.476, 2.189, 21.072], [7.761, 1.108, 21.076], [3.231, 5.416, 21.073], [0.208, 4.341, 21.062], [4.456, 6.848, 22.4], [1.443, 5.775, 22.389], [6.728, 4.696, 22.392], [5.218, 10.077, 22.396], [2.196, 8.986, 22.393], [7.473, 7.918, 22.381], [5.971, 1.452, 22.386], [2.956, 0.385, 22.389], [-0.077, 11.133, 22.388], [3.714, 3.608, 22.379], [0.69, 2.537, 22.379], [3.405, 10.407, 23.655], [0.39, 9.319, 23.675], [5.695, 8.275, 23.673], [4.188, 1.817, 23.652], [1.147, 0.715, 23.639], [6.448, 11.504, 23.678], [4.906, 5.035, 23.648], [1.916, 3.964, 23.63], [7.205, 2.878, 23.636], [2.666, 7.199, 23.689], [7.95, 6.132, 23.647]]}, "structure_relaxed_in_r2scan": {"lattice_angstrom": [[8.308, 0.0, 0.0], [0.0, 11.84, 0.0], [-0.102, -1.097, 40.146]], "species": ["N", "N", "N", "N", "N", "N", "N", "N", "N", "N", "N", "Hf", "Hf", "Hf", "Hf", "Hf", "Hf", "Hf", "Hf", "Hf", "Hf", "Hf", "N", "N", "N", "N", "N", "N", "N", "N", "N", "As", "Ga", "As", "Ga", "Ga", "As", "Ga", "As", "In", "As", "In", "As", "In", "As", "In", "Ga", "Ga", "Ga", "As", "Ga", "As", "As", "As", "As", "In", "As", "In", "As", "In", "As", "In", "Ga", "As", "Ga", "As", "Ga", "As", "Ga", "As", "As", "In", "As", "In", "As", "In", "As", "In", "Ga", "As", "Ga", "As", "Ga", "As", "Ga", "As", "As", "In", "As", "In", "As", "In", "As", "In", "Ga", "As", "Ga", "As", "Ga", "As", "Ga", "As", "As", "As", "As", "As", "In", "In", "In", "In", "Ga", "Ga", "Ga", "Ga", "As", "As", "As", "As", "As", "As", "As", "In", "As", "In", "In", "In", "Ga", "Ga", "Ga", "Ga", "As", "N", "N", "N", "N", "N", "N", "N", "N", "N", "N", "Hf", "Hf", "Hf", "Hf", "Hf", "Hf", "Hf", "Hf", "Hf", "Hf", "Hf", "N", "N", "N", "N", "N", "N", "N", "N", "N", "N", "N", "Hf", "Hf", "Hf", "Hf", "Hf", "Hf", "Hf", "Hf", "Hf", "Hf", "Hf", "N", "N", "N", "N", "N", "N", "N", "N", "N", "N", "N", "Hf", "Hf", "Hf", "Hf", "Hf", "Hf", "Hf", "Hf", "Hf", "Hf", "Hf", "N", "N", "N", "N", "N", "N", "N", "N", "N", "N", "N", "Hf", "Hf", "Hf", "Hf", "Hf", "Hf", "Hf", "Hf", "Hf", "Hf", "Hf"], "cartesian_positions_angstrom": [[0.244, 5.409, -15.228], [2.544, 3.268, -15.213], [1.773, 11.877, -15.197], [6.309, 7.585, -15.184], [4.805, 1.103, -15.205], [5.535, 4.359, -15.178], [3.293, 6.473, -15.158], [7.06, 10.782, -15.19], [4.048, 9.738, -15.167], [7.81, 2.226, -15.157], [0.987, 8.664, -15.111], [0.061, 0.407, -13.947], [1.508, 6.815, -13.912], [5.336, 11.083, -13.812], [6.776, 5.792, -13.861], [3.138, 1.534, -13.817], [0.788, 3.602, -13.864], [4.589, 7.982, -13.811], [6.115, 2.688, -13.735], [2.28, 10.126, -13.78], [3.751, 4.713, -13.636], [7.627, 8.945, -13.54], [3.526, 11.512, -12.88], [5.797, 9.363, -12.846], [4.275, 2.915, -12.877], [7.384, 4.109, -12.773], [5.022, 6.129, -12.789], [1.291, 1.808, -12.806], [1.884, 5.027, -12.741], [0.448, 10.531, -12.727], [8.018, 7.048, -12.706], [2.691, 8.197, -11.854], [0.254, 5.431, -11.635], [6.367, 0.958, -11.575], [3.94, 11.935, -11.052], [0.045, 11.407, -11.02], [1.746, 1.382, -11.001], [4.66, 6.745, -11.002], [4.251, 4.709, -9.467], [6.24, 2.923, -9.616], [8.221, 4.699, -9.353], [6.008, 8.544, -9.6], [4.168, 10.438, -9.177], [2.081, 8.882, -9.342], [8.118, 10.102, -9.077], [2.084, 3.277, -9.235], [4.245, 5.856, -7.257], [8.252, 11.834, -7.249], [4.166, 11.894, -7.214], [6.229, 1.441, -7.372], [-0.017, 6.023, -7.197], [2.055, 1.392, -7.337], [2.147, 7.229, -7.304], [6.214, 7.314, -7.25], [0.0, 10.478, -5.193], [6.231, 8.88, -5.193], [0.0, 4.557, -5.193], [6.231, 2.96, -5.193], [4.154, 10.478, -5.193], [2.077, 8.88, -5.193], [4.154, 4.557, -5.193], [2.077, 2.96, -5.193], [0.0, 0.0, -3.116], [6.231, 7.283, -3.116], [0.0, 5.92, -3.116], [6.231, 1.363, -3.116], [4.154, 0.0, -3.116], [2.077, 7.283, -3.116], [4.154, 5.92, -3.116], [2.077, 1.363, -3.116], [0.0, 10.478, -1.038], [6.231, 8.88, -1.038], [0.0, 4.557, -1.038], [6.231, 2.96, -1.038], [4.154, 10.478, -1.038], [2.077, 8.88, -1.038], [4.154, 4.557, -1.038], [2.077, 2.96, -1.038], [0.0, 0.0, 1.038], [6.231, 7.283, 1.038], [0.0, 5.92, 1.038], [6.231, 1.363, 1.038], [4.154, 0.0, 1.038], [2.077, 7.283, 1.038], [4.154, 5.92, 1.038], [2.077, 1.363, 1.038], [0.0, 10.478, 3.116], [6.231, 8.88, 3.116], [0.0, 4.557, 3.116], [6.231, 2.96, 3.116], [4.154, 10.478, 3.116], [2.077, 8.88, 3.116], [4.154, 4.557, 3.116], [2.077, 2.96, 3.116], [0.0, 0.0, 5.193], [6.231, 7.283, 5.193], [0.0, 5.92, 5.193], [6.231, 1.363, 5.193], [4.154, 0.0, 5.193], [2.077, 7.283, 5.193], [4.154, 5.92, 5.193], [2.077, 1.363, 5.193], [4.179, 10.482, 7.248], [8.256, 4.53, 7.239], [8.301, 10.49, 7.249], [4.178, 4.514, 7.253], [2.092, 8.919, 7.259], [2.048, 2.984, 7.273], [6.249, 8.874, 7.274], [6.216, 2.837, 7.404], [4.126, 11.914, 9.268], [0.125, 5.921, 9.265], [8.129, 11.926, 9.265], [4.233, 5.92, 9.285], [1.995, 1.365, 9.319], [2.16, 7.331, 9.333], [6.309, 7.27, 9.356], [6.144, 1.502, 9.669], [8.186, 10.215, 11.224], [3.933, 10.616, 11.386], [0.441, 4.586, 11.404], [5.891, 8.833, 11.477], [4.151, 4.811, 11.563], [2.382, 2.676, 11.607], [2.093, 8.706, 11.659], [6.49, 3.99, 12.598], [1.722, 6.168, 12.798], [4.439, 7.013, 12.823], [3.629, 0.728, 12.925], [7.666, 11.594, 13.052], [6.034, 1.475, 13.57], [1.562, 5.791, 14.7], [6.801, 4.689, 14.731], [4.534, 6.825, 14.743], [0.022, 11.175, 14.77], [3.072, 0.4, 14.772], [7.578, 7.914, 14.78], [2.292, 8.979, 14.818], [0.778, 2.513, 14.801], [3.83, 3.582, 14.84], [5.336, 10.102, 14.858], [1.988, 3.932, 15.618], [0.463, 9.309, 15.64], [7.999, 6.128, 15.649], [5.772, 8.284, 15.65], [3.484, 10.388, 15.657], [1.241, 0.764, 15.71], [4.98, 5.004, 15.706], [2.732, 7.224, 15.762], [7.344, 2.947, 15.788], [4.244, 1.842, 15.831], [6.496, 11.434, 15.874], [0.282, 4.36, 17.117], [7.823, 1.113, 17.146], [5.565, 3.256, 17.153], [2.541, 2.191, 17.166], [1.018, 7.561, 17.153], [6.31, 6.498, 17.142], [7.085, 9.731, 17.166], [3.288, 5.426, 17.172], [1.794, 10.822, 17.184], [4.055, 8.646, 17.169], [4.801, 11.895, 17.195], [4.562, 6.853, 18.475], [1.505, 5.756, 18.455], [6.783, 4.682, 18.461], [5.275, 10.08, 18.477], [2.263, 9.011, 18.481], [7.56, 7.928, 18.46], [6.074, 1.488, 18.507], [3.063, 0.384, 18.47], [0.014, 11.188, 18.485], [3.812, 3.634, 18.475], [0.746, 2.523, 18.458], [5.008, 5.072, 19.767], [2.007, 3.981, 19.741], [7.316, 2.916, 19.753], [5.777, 8.3, 19.756], [2.731, 7.188, 19.714], [8.044, 6.155, 19.735], [6.528, 11.498, 19.744], [3.507, 10.431, 19.776], [0.48, 9.356, 19.745], [4.244, 1.826, 19.76], [1.276, 0.762, 19.754], [3.971, 8.604, 21.034], [0.988, 7.572, 21.077], [6.26, 6.476, 21.034], [4.776, 11.874, 21.056], [1.715, 10.79, 21.039], [7.026, 9.706, 21.059], [5.517, 3.252, 21.038], [2.469, 2.196, 21.06], [7.752, 1.104, 21.052], [3.232, 5.432, 21.077], [0.211, 4.352, 21.033], [4.507, 6.868, 22.378], [1.441, 5.76, 22.358], [6.733, 4.691, 22.377], [5.222, 10.069, 22.375], [2.227, 9.013, 22.372], [7.472, 7.899, 22.347], [5.976, 1.475, 22.375], [2.983, 0.39, 22.351], [-0.061, 11.113, 22.356], [3.727, 3.596, 22.337], [0.715, 2.55, 22.35], [3.434, 10.419, 23.663], [0.414, 9.311, 23.684], [5.738, 8.294, 23.688], [4.21, 1.834, 23.667], [1.152, 0.724, 23.623], [6.5, 11.551, 23.672], [4.906, 5.048, 23.653], [1.954, 3.997, 23.653], [7.251, 2.879, 23.638], [2.682, 7.191, 23.656], [7.998, 6.146, 23.663]]}}, {"contact_face": "(100)", "contact_strains_percent": [6.3, 0.4], "area_angstrom2": 98.4, "formula": "As52Ga25Hf54In28N54", "electron_barrier_eV": 0.03, "hole_barrier_eV": 0.49, "interface_energy_J_per_m2": 1.46, "k_mesh": [4, 4, 1], "largest_force_eV_per_angstrom": 0.097, "relaxation_settled": true, "thickest_mixed_layer_angstrom": 0.0, "contact_atoms": 108, "contact_atoms_over_3.6_angstrom_from_the_semiconductors": 77, "structure_from_the_learned_potential": {"lattice_angstrom": [[8.308, 5.92, 0.0], [-8.308, 5.92, 0.0], [3.73, 2.514, 41.98]], "species": ["N", "N", "N", "N", "N", "N", "Hf", "N", "N", "Hf", "Hf", "N", "Hf", "Hf", "Hf", "Hf", "Hf", "Hf", "N", "N", "Hf", "Hf", "Hf", "N", "N", "N", "N", "N", "Hf", "N", "N", "Hf", "Hf", "Hf", "Hf", "Hf", "Ga", "As", "In", "In", "As", "In", "As", "As", "In", "Ga", "Ga", "Ga", "As", "Ga", "As", "As", "As", "As", "As", "As", "As", "In", "In", "In", "In", "Ga", "Ga", "Ga", "Ga", "As", "As", "As", "As", "As", "In", "As", "In", "As", "In", "As", "In", "Ga", "As", "Ga", "As", "Ga", "As", "Ga", "As", "As", "In", "As", "In", "As", "In", "As", "In", "Ga", "As", "Ga", "As", "Ga", "As", "Ga", "As", "As", "In", "As", "In", "As", "In", "As", "In", "Ga", "As", "Ga", "As", "Ga", "As", "Ga", "As", "As", "As", "As", "As", "In", "In", "In", "In", "Ga", "Ga", "Ga", "As", "Ga", "As", "As", "As", "As", "As", "As", "In", "As", "In", "In", "In", "Hf", "Hf", "N", "Hf", "Hf", "Hf", "Hf", "Hf", "N", "Hf", "N", "N", "N", "Hf", "N", "N", "N", "N", "Hf", "N", "Hf", "Hf", "Hf", "Hf", "Hf", "Hf", "N", "Hf", "N", "Hf", "N", "N", "N", "N", "N", "N", "N", "N", "N", "N", "N", "N", "N", "N", "N", "Hf", "Hf", "Hf", "Hf", "Hf", "Hf", "Hf", "Hf", "Hf", "N", "N", "N", "N", "N", "N", "N", "N", "N", "Hf", "Hf", "Hf", "Hf", "Hf", "Hf", "Hf", "Hf", "Hf"], "cartesian_positions_angstrom": [[2.658, 8.767, -18.651], [1.76, 1.548, -18.65], [-1.949, 8.11, -18.633], [-3.793, 5.486, -18.618], [-0.089, 10.738, -18.612], [3.608, 4.174, -18.591], [-6.109, 5.154, -18.714], [5.456, 6.806, -18.585], [0.819, 6.139, -18.579], [1.298, 3.85, -18.699], [5.911, 4.507, -18.698], [-1.016, 3.51, -18.583], [3.132, 6.458, -18.692], [-3.314, 3.183, -18.698], [-4.254, 7.801, -18.695], [-0.546, 1.206, -18.699], [0.357, 8.436, -18.681], [-1.492, 5.803, -18.675], [-3.437, 3.225, -16.556], [1.313, 3.88, -16.541], [2.728, 8.744, -16.487], [1.756, 1.505, -16.485], [-1.971, 8.155, -16.471], [0.31, 8.437, -16.515], [-4.243, 7.778, -16.508], [-1.5, 5.788, -16.49], [5.931, 4.51, -16.508], [-6.109, 5.176, -16.506], [5.463, 6.781, -16.439], [-0.477, 1.152, -16.513], [3.158, 6.464, -16.489], [-3.891, 5.484, -16.388], [-0.919, 3.478, -16.367], [0.872, 6.148, -16.344], [-0.084, 10.76, -16.349], [3.602, 4.195, -16.326], [-1.855, 6.2, -14.292], [0.19, 4.989, -13.766], [-2.171, 2.691, -13.722], [1.981, 2.644, -13.71], [-3.93, 4.802, -13.625], [2.063, 8.688, -13.621], [4.066, 4.481, -13.577], [0.054, 10.487, -13.548], [-2.06, 8.901, -13.369], [4.13, 5.863, -11.477], [-0.004, 11.802, -11.455], [-4.158, 5.984, -11.425], [6.222, 7.256, -11.47], [0.037, 5.973, -11.395], [2.122, 7.308, -11.395], [-6.269, 7.291, -11.408], [-2.061, 7.307, -11.297], [-4.145, 4.569, -9.374], [0.004, 4.536, -9.375], [4.159, 4.558, -9.353], [0.008, 10.487, -9.341], [-2.089, 2.949, -9.387], [2.089, 2.959, -9.337], [2.089, 8.902, -9.317], [-2.063, 8.914, -9.252], [0.004, 5.903, -7.281], [-4.151, 5.909, -7.274], [4.157, 5.922, -7.272], [0.004, 11.845, -7.267], [6.234, 7.293, -7.288], [2.076, 7.277, -7.267], [-6.222, 7.281, -7.266], [-2.071, 7.263, -7.24], [-4.154, 4.557, -5.193], [2.077, 8.88, -5.193], [0.0, 10.478, -5.193], [-2.077, 8.88, -5.193], [0.0, 4.557, -5.193], [-2.077, 2.96, -5.193], [4.154, 4.557, -5.193], [2.077, 2.96, -5.193], [-4.154, 5.92, -3.116], [2.077, 7.283, -3.116], [-8.308, 5.92, -3.116], [-2.077, 7.283, -3.116], [0.0, 5.92, -3.116], [6.231, 7.283, -3.116], [4.154, 5.92, -3.116], [-6.231, 7.283, -3.116], [-4.154, 4.557, -1.038], [2.077, 8.88, -1.038], [0.0, 10.478, -1.038], [-2.077, 8.88, -1.038], [0.0, 4.557, -1.038], [-2.077, 2.96, -1.038], [4.154, 4.557, -1.038], [2.077, 2.96, -1.038], [-4.154, 5.92, 1.038], [2.077, 7.283, 1.038], [-8.308, 5.92, 1.038], [-2.077, 7.283, 1.038], [0.0, 5.92, 1.038], [6.231, 7.283, 1.038], [4.154, 5.92, 1.038], [-6.231, 7.283, 1.038], [-4.154, 4.557, 3.116], [2.077, 8.88, 3.116], [0.0, 10.478, 3.116], [-2.077, 8.88, 3.116], [0.0, 4.557, 3.116], [-2.077, 2.96, 3.116], [4.154, 4.557, 3.116], [2.077, 2.96, 3.116], [-4.154, 5.92, 5.193], [2.077, 7.283, 5.193], [-8.308, 5.92, 5.193], [-2.077, 7.283, 5.193], [0.0, 5.92, 5.193], [6.231, 7.283, 5.193], [4.154, 5.92, 5.193], [-6.231, 7.283, 5.193], [4.138, 4.522, 7.239], [-4.154, 4.578, 7.281], [0.002, 4.554, 7.283], [0.003, 10.495, 7.294], [-2.055, 8.908, 7.235], [2.09, 8.916, 7.245], [-2.091, 2.969, 7.269], [2.046, 2.937, 7.29], [4.202, 5.88, 9.274], [-0.037, 5.965, 9.313], [-4.188, 5.973, 9.341], [-2.096, 7.295, 9.256], [-0.041, 11.822, 9.404], [6.221, 7.304, 9.364], [2.113, 7.279, 9.397], [-6.294, 7.304, 9.384], [4.209, 4.374, 11.364], [-4.114, 4.753, 11.431], [-0.118, 10.464, 11.461], [2.11, 9.065, 11.45], [0.094, 4.822, 11.543], [-2.176, 2.904, 11.532], [-2.018, 8.49, 11.559], [1.899, 2.711, 11.648], [2.38, 6.077, 11.996], [-4.178, 5.043, 14.234], [2.452, 6.006, 14.147], [-0.558, 10.363, 14.222], [3.547, 3.683, 14.156], [-6.937, 6.995, 14.327], [0.228, 5.606, 14.332], [2.2, 8.378, 14.357], [-4.546, 7.375, 14.405], [-1.423, 2.847, 14.356], [1.793, 10.69, 14.409], [-1.966, 5.364, 14.424], [-0.066, 8.006, 14.432], [-2.288, 7.62, 14.398], [7.582, 6.679, 14.437], [-2.695, 9.79, 14.436], [0.583, 3.424, 14.471], [4.375, 8.896, 14.477], [2.741, 5.997, 16.431], [3.197, 3.756, 16.386], [4.53, 8.55, 16.531], [7.258, 6.645, 16.578], [0.885, 3.393, 16.57], [-2.827, 10.061, 16.575], [-4.637, 7.391, 16.587], [1.795, 10.658, 16.597], [-0.517, 10.315, 16.492], [-0.052, 7.999, 16.604], [-6.93, 7.032, 16.499], [-1.942, 5.334, 16.624], [0.39, 5.68, 16.513], [-1.506, 3.011, 16.537], [2.241, 8.31, 16.54], [-4.226, 5.08, 16.538], [-2.335, 7.652, 16.583], [5.009, 6.345, 16.598], [-2.822, 9.974, 18.816], [7.327, 6.683, 18.822], [0.862, 3.391, 18.824], [-0.056, 7.995, 18.84], [1.793, 10.631, 18.833], [-4.665, 7.339, 18.828], [2.707, 6.019, 18.758], [4.551, 8.654, 18.812], [-1.91, 5.36, 18.839], [2.246, 8.308, 18.813], [-4.22, 5.038, 18.829], [-2.363, 7.672, 18.829], [4.99, 6.349, 18.853], [-1.454, 3.05, 18.826], [0.415, 5.678, 18.802], [-0.521, 10.318, 18.814], [-6.966, 7.031, 18.81], [3.171, 3.745, 18.789], [-0.518, 10.302, 21.036], [-6.981, 7.012, 21.031], [3.175, 3.722, 21.017], [2.25, 8.321, 21.055], [-4.213, 5.036, 21.048], [-2.365, 7.669, 21.039], [5.017, 6.358, 21.057], [-1.445, 3.06, 21.042], [0.404, 5.697, 21.029], [4.549, 8.652, 21.07], [-1.908, 5.355, 21.057], [-0.056, 7.999, 21.056], [7.329, 6.693, 21.058], [0.871, 3.394, 21.063], [2.706, 6.019, 21.05], [1.786, 10.632, 21.058], [-4.678, 7.35, 21.054], [-2.83, 9.98, 21.053]]}, "structure_relaxed_in_r2scan": {"lattice_angstrom": [[8.308, 5.92, 0.0], [-8.308, 5.92, 0.0], [3.747, 2.529, 41.938]], "species": ["N", "N", "N", "N", "N", "N", "Hf", "N", "N", "Hf", "Hf", "N", "Hf", "Hf", "Hf", "Hf", "Hf", "Hf", "N", "N", "Hf", "Hf", "Hf", "N", "N", "N", "N", "N", "Hf", "N", "N", "Hf", "Hf", "Hf", "Hf", "Hf", "Ga", "As", "In", "In", "As", "In", "As", "As", "In", "Ga", "Ga", "Ga", "As", "Ga", "As", "As", "As", "As", "As", "As", "As", "In", "In", "In", "In", "Ga", "Ga", "Ga", "Ga", "As", "As", "As", "As", "As", "In", "As", "In", "As", "In", "As", "In", "Ga", "As", "Ga", "As", "Ga", "As", "Ga", "As", "As", "In", "As", "In", "As", "In", "As", "In", "Ga", "As", "Ga", "As", "Ga", "As", "Ga", "As", "As", "In", "As", "In", "As", "In", "As", "In", "Ga", "As", "Ga", "As", "Ga", "As", "Ga", "As", "As", "As", "As", "As", "In", "In", "In", "In", "Ga", "Ga", "Ga", "As", "Ga", "As", "As", "As", "As", "As", "As", "In", "As", "In", "In", "In", "Hf", "Hf", "N", "Hf", "Hf", "Hf", "Hf", "Hf", "N", "Hf", "N", "N", "N", "Hf", "N", "N", "N", "N", "Hf", "N", "Hf", "Hf", "Hf", "Hf", "Hf", "Hf", "N", "Hf", "N", "Hf", "N", "N", "N", "N", "N", "N", "N", "N", "N", "N", "N", "N", "N", "N", "N", "Hf", "Hf", "Hf", "Hf", "Hf", "Hf", "Hf", "Hf", "Hf", "N", "N", "N", "N", "N", "N", "N", "N", "N", "Hf", "Hf", "Hf", "Hf", "Hf", "Hf", "Hf", "Hf", "Hf"], "cartesian_positions_angstrom": [[2.633, 8.709, -18.648], [1.714, 1.545, -18.628], [-1.985, 8.098, -18.644], [-3.845, 5.473, -18.611], [-0.124, 10.699, -18.596], [3.573, 4.126, -18.584], [-6.136, 5.112, -18.715], [5.422, 6.802, -18.573], [0.786, 6.14, -18.559], [1.235, 3.875, -18.708], [5.883, 4.479, -18.699], [-1.041, 3.444, -18.581], [3.116, 6.421, -18.693], [-3.344, 3.196, -18.693], [-4.285, 7.749, -18.686], [-0.568, 1.129, -18.698], [0.327, 8.402, -18.678], [-1.54, 5.788, -18.664], [-3.48, 3.211, -16.559], [1.269, 3.841, -16.546], [2.666, 8.696, -16.476], [1.71, 1.512, -16.45], [-2.001, 8.141, -16.477], [0.287, 8.416, -16.509], [-4.244, 7.737, -16.502], [-1.571, 5.764, -16.468], [5.905, 4.48, -16.495], [-6.14, 5.146, -16.486], [5.463, 6.738, -16.424], [-0.528, 1.143, -16.489], [3.104, 6.428, -16.476], [-3.934, 5.443, -16.377], [-0.996, 3.448, -16.385], [0.846, 6.067, -16.353], [-0.09, 10.744, -16.353], [3.542, 4.178, -16.33], [-1.841, 6.245, -14.267], [0.14, 4.882, -13.733], [-2.154, 2.74, -13.704], [2.124, 2.637, -13.693], [-3.906, 4.859, -13.623], [2.069, 8.694, -13.613], [4.108, 4.514, -13.576], [0.055, 10.492, -13.549], [-2.046, 8.913, -13.359], [4.142, 5.872, -11.468], [-0.001, 11.817, -11.463], [-4.122, 5.987, -11.405], [6.223, 7.262, -11.47], [0.043, 5.939, -11.412], [2.116, 7.293, -11.399], [-6.244, 7.279, -11.4], [-2.034, 7.311, -11.272], [-4.138, 4.562, -9.364], [0.008, 4.538, -9.362], [4.159, 4.566, -9.348], [0.026, 10.507, -9.343], [-2.079, 2.945, -9.386], [2.092, 2.962, -9.34], [2.09, 8.897, -9.332], [-2.05, 8.942, -9.244], [0.009, 5.91, -7.279], [-4.149, 5.913, -7.276], [4.159, 5.927, -7.27], [0.012, 11.855, -7.264], [6.236, 7.291, -7.282], [2.08, 7.282, -7.269], [-6.217, 7.285, -7.265], [-2.069, 7.266, -7.245], [-4.154, 4.557, -5.193], [2.077, 8.88, -5.193], [0.0, 10.478, -5.193], [-2.077, 8.88, -5.193], [0.0, 4.557, -5.193], [-2.077, 2.96, -5.193], [4.154, 4.557, -5.193], [2.077, 2.96, -5.193], [-4.154, 5.92, -3.116], [2.077, 7.283, -3.116], [-8.308, 5.92, -3.116], [-2.077, 7.283, -3.116], [0.0, 5.92, -3.116], [6.231, 7.283, -3.116], [4.154, 5.92, -3.116], [-6.231, 7.283, -3.116], [-4.154, 4.557, -1.038], [2.077, 8.88, -1.038], [0.0, 10.478, -1.038], [-2.077, 8.88, -1.038], [0.0, 4.557, -1.038], [-2.077, 2.96, -1.038], [4.154, 4.557, -1.038], [2.077, 2.96, -1.038], [-4.154, 5.92, 1.038], [2.077, 7.283, 1.038], [-8.308, 5.92, 1.038], [-2.077, 7.283, 1.038], [0.0, 5.92, 1.038], [6.231, 7.283, 1.038], [4.154, 5.92, 1.038], [-6.231, 7.283, 1.038], [-4.154, 4.557, 3.116], [2.077, 8.88, 3.116], [0.0, 10.478, 3.116], [-2.077, 8.88, 3.116], [0.0, 4.557, 3.116], [-2.077, 2.96, 3.116], [4.154, 4.557, 3.116], [2.077, 2.96, 3.116], [-4.154, 5.92, 5.193], [2.077, 7.283, 5.193], [-8.308, 5.92, 5.193], [-2.077, 7.283, 5.193], [0.0, 5.92, 5.193], [6.231, 7.283, 5.193], [4.154, 5.92, 5.193], [-6.231, 7.283, 5.193], [4.144, 4.524, 7.237], [-4.143, 4.584, 7.274], [0.005, 4.553, 7.27], [0.006, 10.504, 7.289], [-2.047, 8.908, 7.237], [2.097, 8.93, 7.241], [-2.087, 2.96, 7.282], [2.052, 2.938, 7.29], [4.203, 5.874, 9.284], [0.013, 5.966, 9.307], [-4.167, 5.971, 9.34], [-2.07, 7.283, 9.246], [-0.045, 11.82, 9.41], [6.22, 7.303, 9.374], [2.136, 7.292, 9.363], [-6.283, 7.286, 9.369], [4.217, 4.398, 11.385], [-4.116, 4.758, 11.433], [-0.107, 10.465, 11.46], [2.115, 9.059, 11.444], [0.126, 4.835, 11.52], [-2.193, 2.894, 11.552], [-1.956, 8.479, 11.552], [1.947, 2.71, 11.634], [2.384, 6.09, 12.015], [-4.191, 5.034, 14.245], [2.42, 5.982, 14.135], [-0.57, 10.4, 14.249], [3.526, 3.699, 14.198], [-6.902, 7.027, 14.311], [0.191, 5.531, 14.316], [2.185, 8.329, 14.353], [-4.566, 7.357, 14.397], [-1.481, 2.711, 14.344], [1.796, 10.686, 14.396], [-1.988, 5.413, 14.417], [-0.067, 7.973, 14.414], [-2.291, 7.623, 14.346], [7.573, 6.632, 14.422], [-2.699, 9.774, 14.452], [0.533, 3.374, 14.458], [4.394, 8.874, 14.476], [2.726, 5.999, 16.432], [3.182, 3.763, 16.386], [4.518, 8.522, 16.526], [7.232, 6.641, 16.594], [0.897, 3.351, 16.544], [-2.845, 10.048, 16.571], [-4.627, 7.404, 16.588], [1.812, 10.636, 16.565], [-0.491, 10.28, 16.499], [-0.072, 7.98, 16.578], [-6.934, 7.007, 16.494], [-1.957, 5.276, 16.6], [0.375, 5.642, 16.502], [-1.517, 3.017, 16.549], [2.208, 8.32, 16.535], [-4.243, 5.067, 16.532], [-2.332, 7.618, 16.569], [4.998, 6.316, 16.617], [-2.819, 9.983, 18.817], [7.338, 6.631, 18.819], [0.816, 3.424, 18.794], [-0.079, 7.996, 18.812], [1.777, 10.634, 18.814], [-4.656, 7.263, 18.822], [2.708, 5.965, 18.761], [4.523, 8.685, 18.79], [-1.919, 5.347, 18.812], [2.243, 8.273, 18.781], [-4.225, 5.016, 18.809], [-2.388, 7.671, 18.816], [4.955, 6.398, 18.868], [-1.462, 2.968, 18.811], [0.415, 5.679, 18.781], [-0.544, 10.316, 18.789], [-6.952, 7.055, 18.79], [3.188, 3.671, 18.763], [-0.53, 10.306, 21.013], [-6.983, 6.953, 20.996], [3.125, 3.787, 20.996], [2.214, 8.36, 21.011], [-4.232, 5.013, 21.018], [-2.356, 7.64, 20.991], [5.043, 6.249, 21.039], [-1.468, 3.106, 21.013], [0.396, 5.652, 21.001], [4.532, 8.581, 21.051], [-1.928, 5.364, 21.036], [-0.075, 7.966, 21.027], [7.312, 6.72, 21.036], [0.877, 3.332, 21.058], [2.696, 6.07, 21.042], [1.782, 10.616, 21.043], [-4.67, 7.37, 21.03], [-2.859, 9.917, 21.04]]}}, {"contact_face": "(100)", "contact_strains_percent": [6.6, 0.2], "area_angstrom2": 98.4, "formula": "As48Ga25Hf52In24N52", "electron_barrier_eV": 0.18, "hole_barrier_eV": 0.34, "interface_energy_J_per_m2": 1.32, "rough_electron_barriers_at_the_semiconductors_upper_and_lower_faces_from_the_field_in_its_middle_eV": [0.23, 0.12], "k_mesh": [4, 2, 1], "largest_force_eV_per_angstrom": 0.081, "relaxation_settled": true, "thickest_mixed_layer_angstrom": 0.0, "contact_atoms": 104, "contact_atoms_over_3.6_angstrom_from_the_semiconductors": 70, "structure_from_the_learned_potential": {"lattice_angstrom": [[4.154, 5.92, 0.0], [-12.462, 5.92, 0.0], [3.4, -4.828, 39.657]], "species": ["N", "N", "N", "N", "Hf", "N", "Hf", "N", "N", "N", "Hf", "Hf", "Hf", "Hf", "Hf", "N", "Hf", "Hf", "N", "N", "N", "N", "N", "N", "N", "Hf", "Hf", "Hf", "N", "Hf", "Hf", "Hf", "Hf", "As", "Hf", "Ga", "As", "As", "Ga", "Ga", "Ga", "As", "Ga", "As", "As", "As", "In", "In", "As", "In", "In", "Ga", "Ga", "Ga", "Ga", "As", "As", "As", "As", "As", "In", "As", "In", "As", "In", "As", "In", "Ga", "As", "Ga", "As", "Ga", "As", "Ga", "As", "As", "In", "As", "In", "As", "In", "As", "In", "Ga", "As", "Ga", "As", "Ga", "As", "Ga", "As", "As", "In", "As", "In", "As", "In", "As", "In", "Ga", "As", "Ga", "As", "Ga", "As", "Ga", "As", "As", "As", "As", "As", "In", "In", "In", "In", "Ga", "Ga", "Ga", "Ga", "As", "As", "As", "As", "In", "As", "In", "As", "As", "In", "In", "Hf", "As", "Hf", "Hf", "Hf", "N", "Hf", "N", "Hf", "Hf", "N", "N", "Hf", "N", "N", "N", "N", "Hf", "Hf", "Hf", "Hf", "Hf", "Hf", "Hf", "Hf", "N", "N", "N", "N", "Hf", "N", "N", "N", "N", "N", "N", "N", "N", "N", "N", "N", "N", "N", "N", "Hf", "Hf", "Hf", "Hf", "Hf", "Hf", "Hf", "Hf", "Hf", "N", "N", "N", "N", "N", "N", "N", "N", "N", "Hf", "Hf", "Hf", "Hf", "Hf", "Hf", "Hf", "Hf", "Hf"], "cartesian_positions_angstrom": [[-3.661, 7.524, -16.427], [-10.489, 5.398, -16.351], [-0.84, 3.555, -16.399], [-10.076, 8.748, -16.349], [-5.45, 6.214, -16.483], [-6.853, 8.115, -16.369], [-8.709, 6.725, -16.459], [-7.324, 4.84, -16.371], [-4.099, 4.24, -16.346], [2.864, 6.155, -16.301], [-8.146, 10.046, -16.406], [-4.991, 9.411, -16.425], [-1.828, 8.81, -16.412], [0.42, 1.679, -16.362], [-2.207, 5.496, -16.351], [-0.407, 6.835, -16.208], [-2.714, 2.281, -16.294], [0.956, 4.857, -16.195], [-11.654, 7.148, -14.378], [-2.562, 5.909, -14.306], [-8.64, 6.799, -14.332], [-5.562, 6.196, -14.333], [1.469, 4.617, -14.212], [-5.025, 9.43, -14.25], [-8.125, 9.941, -14.22], [-7.323, 4.837, -14.174], [-4.164, 4.473, -14.133], [-6.888, 8.121, -14.14], [-1.936, 8.934, -14.185], [-10.112, 8.664, -14.098], [3.082, 5.956, -14.032], [-0.863, 7.12, -13.925], [-10.405, 5.473, -13.881], [-2.552, 2.411, -13.598], [-3.871, 7.541, -13.674], [-8.178, 5.752, -11.539], [-10.11, 7.453, -11.554], [-6.102, 7.434, -11.575], [2.117, 7.09, -11.486], [-4.273, 5.517, -11.45], [-8.016, 11.913, -11.446], [-2.27, 7.199, -11.392], [-0.089, 6.04, -11.126], [-8.248, 10.574, -9.385], [-8.277, 4.631, -9.335], [-0.083, 4.471, -9.288], [-2.158, 2.844, -9.455], [-6.188, 8.938, -9.416], [-4.173, 4.51, -9.246], [-10.328, 8.956, -9.364], [-2.12, 8.891, -9.319], [-0.007, 5.911, -7.244], [-8.295, 11.866, -7.263], [-8.287, 5.948, -7.255], [-4.171, 5.94, -7.234], [-6.224, 7.329, -7.316], [-10.366, 7.316, -7.299], [-2.084, 1.358, -7.286], [-2.083, 7.265, -7.267], [-8.308, 4.557, -5.193], [-6.231, 8.88, -5.193], [-4.154, 4.557, -5.193], [-6.231, 2.96, -5.193], [-8.308, 10.478, -5.193], [-10.385, 8.88, -5.193], [0.0, 4.557, -5.193], [-2.077, 2.96, -5.193], [-8.308, 5.92, -3.116], [-6.231, 7.283, -3.116], [-4.154, 5.92, -3.116], [-2.077, 7.283, -3.116], [-12.462, 5.92, -3.116], [-10.385, 7.283, -3.116], [0.0, 5.92, -3.116], [-2.077, 1.363, -3.116], [-8.308, 4.557, -1.038], [-6.231, 8.88, -1.038], [-4.154, 4.557, -1.038], [-6.231, 2.96, -1.038], [-8.308, 10.478, -1.038], [-10.385, 8.88, -1.038], [0.0, 4.557, -1.038], [-2.077, 2.96, -1.038], [-8.308, 5.92, 1.038], [-6.231, 7.283, 1.038], [-4.154, 5.92, 1.038], [-2.077, 7.283, 1.038], [-12.462, 5.92, 1.038], [-10.385, 7.283, 1.038], [0.0, 5.92, 1.038], [-2.077, 1.363, 1.038], [-8.308, 4.557, 3.116], [-6.231, 8.88, 3.116], [-4.154, 4.557, 3.116], [-2.077, 8.88, 3.116], [-8.308, 10.478, 3.116], [-10.385, 8.88, 3.116], [0.0, 4.557, 3.116], [-2.077, 2.96, 3.116], [-8.308, 5.92, 5.193], [-6.231, 7.283, 5.193], [-4.154, 5.92, 5.193], [-2.077, 7.283, 5.193], [-12.462, 5.92, 5.193], [-10.385, 7.283, 5.193], [0.0, 5.92, 5.193], [-2.077, 1.363, 5.193], [0.024, 4.55, 7.245], [-8.328, 10.445, 7.22], [-8.303, 4.551, 7.269], [-4.181, 4.593, 7.289], [-2.091, 3.018, 7.237], [-6.227, 8.877, 7.274], [-2.07, 8.868, 7.294], [-10.417, 8.775, 7.362], [0.006, 5.98, 9.269], [-8.412, 11.814, 9.264], [-8.306, 5.906, 9.339], [-4.179, 5.952, 9.396], [-2.094, 1.43, 9.314], [-2.09, 7.298, 9.397], [-6.257, 7.334, 9.4], [-10.375, 7.254, 9.594], [-9.568, 9.673, 10.798], [0.199, 4.392, 11.168], [-6.51, 9.032, 11.406], [-4.21, 4.676, 11.484], [-8.402, 4.685, 11.542], [-2.161, 8.842, 11.542], [-2.14, 2.879, 11.541], [0.781, 4.378, 13.68], [3.322, 5.205, 13.629], [-4.699, 5.2, 14.174], [-8.039, 5.783, 14.223], [-4.364, 8.564, 14.263], [-6.198, 7.168, 14.324], [-2.168, 1.652, 14.268], [0.201, 6.245, 14.327], [-1.228, 7.839, 14.3], [-7.53, 8.988, 14.282], [-9.25, 7.606, 14.35], [-0.021, 2.519, 14.354], [-11.174, 6.724, 14.345], [-5.71, 10.455, 14.419], [-6.68, 4.007, 14.447], [-3.685, 3.25, 14.439], [-3.209, 6.769, 14.454], [-0.214, 2.792, 16.492], [3.409, 5.243, 16.498], [0.209, 5.931, 16.516], [-9.445, 7.942, 16.546], [-2.966, 6.496, 16.552], [-3.431, 3.376, 16.549], [-6.212, 7.202, 16.572], [-5.777, 10.509, 16.564], [-4.831, 5.259, 16.475], [-11.293, 6.594, 16.45], [-7.609, 9.19, 16.469], [-2.062, 1.403, 16.449], [-6.681, 3.96, 16.592], [-4.397, 8.578, 16.483], [-8.049, 5.886, 16.504], [-1.195, 7.899, 16.497], [1.603, 4.013, 16.491], [-1.598, 4.641, 16.571], [-6.701, 3.965, 18.819], [-3.004, 6.608, 18.779], [-3.452, 3.294, 18.775], [-5.757, 10.54, 18.791], [-6.23, 7.248, 18.817], [3.465, 5.302, 18.735], [-9.452, 7.909, 18.799], [0.247, 5.954, 18.745], [-0.214, 2.654, 18.728], [-7.634, 9.243, 18.782], [-8.075, 5.945, 18.81], [-4.4, 8.572, 18.808], [1.635, 3.97, 18.784], [-11.287, 6.588, 18.752], [-1.608, 4.635, 18.814], [-2.054, 1.338, 18.733], [-4.841, 5.272, 18.808], [-1.163, 7.913, 18.785], [-4.383, 8.562, 21.064], [-4.862, 5.292, 21.041], [-1.162, 7.911, 20.992], [-7.603, 9.232, 21.089], [-8.067, 5.947, 21.11], [1.624, 3.977, 21.019], [-11.304, 6.62, 21.036], [-1.604, 4.61, 21.025], [-2.058, 1.338, 20.954], [-9.457, 7.935, 21.051], [-5.787, 10.587, 21.01], [-6.257, 7.28, 21.052], [-0.204, 2.649, 20.963], [3.494, 5.263, 21.012], [-3.471, 3.319, 20.996], [0.241, 5.93, 20.988], [-6.699, 3.971, 21.03], [-2.996, 6.57, 21.0]]}, "structure_relaxed_in_r2scan": {"lattice_angstrom": [[4.154, 5.92, 0.0], [-12.462, 5.92, 0.0], [3.408, -4.829, 39.632]], "species": ["N", "N", "N", "N", "Hf", "N", "Hf", "N", "N", "N", "Hf", "Hf", "Hf", "Hf", "Hf", "N", "Hf", "Hf", "N", "N", "N", "N", "N", "N", "N", "Hf", "Hf", "Hf", "N", "Hf", "Hf", "Hf", "Hf", "As", "Hf", "Ga", "As", "As", "Ga", "Ga", "Ga", "As", "Ga", "As", "As", "As", "In", "In", "As", "In", "In", "Ga", "Ga", "Ga", "Ga", "As", "As", "As", "As", "As", "In", "As", "In", "As", "In", "As", "In", "Ga", "As", "Ga", "As", "Ga", "As", "Ga", "As", "As", "In", "As", "In", "As", "In", "As", "In", "Ga", "As", "Ga", "As", "Ga", "As", "Ga", "As", "As", "In", "As", "In", "As", "In", "As", "In", "Ga", "As", "Ga", "As", "Ga", "As", "Ga", "As", "As", "As", "As", "As", "In", "In", "In", "In", "Ga", "Ga", "Ga", "Ga", "As", "As", "As", "As", "In", "As", "In", "As", "As", "In", "In", "Hf", "As", "Hf", "Hf", "Hf", "N", "Hf", "N", "Hf", "Hf", "N", "N", "Hf", "N", "N", "N", "N", "Hf", "Hf", "Hf", "Hf", "Hf", "Hf", "Hf", "Hf", "N", "N", "N", "N", "Hf", "N", "N", "N", "N", "N", "N", "N", "N", "N", "N", "N", "N", "N", "N", "Hf", "Hf", "Hf", "Hf", "Hf", "Hf", "Hf", "Hf", "Hf", "N", "N", "N", "N", "N", "N", "N", "N", "N", "Hf", "Hf", "Hf", "Hf", "Hf", "Hf", "Hf", "Hf", "Hf"], "cartesian_positions_angstrom": [[-3.671, 7.537, -16.442], [-10.48, 5.379, -16.356], [-0.837, 3.572, -16.413], [-10.075, 8.755, -16.366], [-5.452, 6.211, -16.458], [-6.847, 8.113, -16.378], [-8.716, 6.738, -16.442], [-7.323, 4.836, -16.362], [-4.113, 4.247, -16.336], [2.876, 6.143, -16.316], [-8.171, 10.072, -16.389], [-4.998, 9.417, -16.417], [-1.779, 8.803, -16.403], [0.403, 1.714, -16.33], [-2.178, 5.452, -16.315], [-0.41, 6.829, -16.21], [-2.723, 2.264, -16.286], [0.958, 4.877, -16.172], [-11.66, 7.147, -14.374], [-2.557, 5.904, -14.282], [-8.648, 6.805, -14.329], [-5.559, 6.207, -14.33], [1.456, 4.627, -14.209], [-5.018, 9.42, -14.259], [-8.148, 9.906, -14.231], [-7.328, 4.824, -14.155], [-4.162, 4.482, -14.139], [-6.878, 8.098, -14.145], [-1.958, 8.9, -14.189], [-10.102, 8.674, -14.071], [3.083, 5.972, -14.019], [-0.85, 7.116, -13.932], [-10.417, 5.474, -13.912], [-2.514, 2.454, -13.601], [-3.846, 7.555, -13.66], [-8.19, 5.778, -11.538], [-10.114, 7.456, -11.566], [-6.122, 7.44, -11.574], [2.089, 7.061, -11.523], [-4.285, 5.581, -11.446], [-8.0, 11.858, -11.495], [-2.238, 7.182, -11.41], [-0.074, 5.975, -11.09], [-8.248, 10.576, -9.376], [-8.278, 4.625, -9.331], [-0.075, 4.429, -9.231], [-2.165, 2.816, -9.471], [-6.19, 8.933, -9.418], [-4.172, 4.504, -9.261], [-10.313, 8.94, -9.371], [-2.116, 8.88, -9.352], [-0.009, 5.916, -7.23], [-8.297, 11.866, -7.259], [-8.282, 5.94, -7.251], [-4.167, 5.93, -7.243], [-6.22, 7.325, -7.314], [-10.36, 7.31, -7.3], [-2.089, 1.355, -7.278], [-2.085, 7.272, -7.28], [-8.308, 4.557, -5.193], [-6.231, 8.88, -5.193], [-4.154, 4.557, -5.193], [-6.231, 2.96, -5.193], [-8.308, 10.478, -5.193], [-10.385, 8.88, -5.193], [0.0, 4.557, -5.193], [-2.077, 2.96, -5.193], [-8.308, 5.92, -3.116], [-6.231, 7.283, -3.116], [-4.154, 5.92, -3.116], [-2.077, 7.283, -3.116], [-12.462, 5.92, -3.116], [-10.385, 7.283, -3.116], [0.0, 5.92, -3.116], [-2.077, 1.363, -3.116], [-8.308, 4.557, -1.038], [-6.231, 8.88, -1.038], [-4.154, 4.557, -1.038], [-6.231, 2.96, -1.038], [-8.308, 10.478, -1.038], [-10.385, 8.88, -1.038], [0.0, 4.557, -1.038], [-2.077, 2.96, -1.038], [-8.308, 5.92, 1.038], [-6.231, 7.283, 1.038], [-4.154, 5.92, 1.038], [-2.077, 7.283, 1.038], [-12.462, 5.92, 1.038], [-10.385, 7.283, 1.038], [0.0, 5.92, 1.038], [-2.077, 1.363, 1.038], [-8.308, 4.557, 3.116], [-6.231, 8.88, 3.116], [-4.154, 4.557, 3.116], [-2.077, 8.88, 3.116], [-8.308, 10.478, 3.116], [-10.385, 8.88, 3.116], [0.0, 4.557, 3.116], [-2.077, 2.96, 3.116], [-8.308, 5.92, 5.193], [-6.231, 7.283, 5.193], [-4.154, 5.92, 5.193], [-2.077, 7.283, 5.193], [-12.462, 5.92, 5.193], [-10.385, 7.283, 5.193], [0.0, 5.92, 5.193], [-2.077, 1.363, 5.193], [0.013, 4.552, 7.251], [-8.334, 10.447, 7.208], [-8.305, 4.548, 7.272], [-4.184, 4.596, 7.299], [-2.096, 3.009, 7.239], [-6.236, 8.876, 7.277], [-2.071, 8.865, 7.292], [-10.418, 8.787, 7.352], [0.0, 5.962, 9.293], [-8.391, 11.845, 9.254], [-8.309, 5.899, 9.351], [-4.182, 5.95, 9.411], [-2.106, 1.423, 9.314], [-2.091, 7.296, 9.39], [-6.266, 7.333, 9.402], [-10.367, 7.258, 9.597], [-9.6, 9.694, 10.754], [0.167, 4.37, 11.187], [-6.518, 9.018, 11.432], [-4.218, 4.696, 11.51], [-8.405, 4.652, 11.555], [-2.146, 8.82, 11.562], [-2.173, 2.855, 11.551], [0.778, 4.381, 13.69], [3.316, 5.198, 13.58], [-4.717, 5.19, 14.186], [-8.026, 5.791, 14.17], [-4.356, 8.547, 14.255], [-6.183, 7.166, 14.332], [-2.132, 1.634, 14.238], [0.199, 6.237, 14.328], [-1.224, 7.832, 14.271], [-7.554, 9.005, 14.288], [-9.254, 7.609, 14.325], [-0.024, 2.498, 14.36], [-11.151, 6.68, 14.363], [-5.716, 10.497, 14.412], [-6.677, 4.022, 14.435], [-3.693, 3.246, 14.428], [-3.196, 6.77, 14.467], [-0.25, 2.831, 16.476], [3.41, 5.245, 16.449], [0.221, 5.941, 16.5], [-9.407, 7.889, 16.513], [-2.94, 6.464, 16.523], [-3.411, 3.337, 16.507], [-6.227, 7.241, 16.556], [-5.754, 10.495, 16.532], [-4.834, 5.256, 16.5], [-11.287, 6.574, 16.468], [-7.591, 9.198, 16.485], [-2.064, 1.392, 16.449], [-6.69, 3.965, 16.556], [-4.394, 8.582, 16.462], [-8.049, 5.894, 16.504], [-1.201, 7.921, 16.497], [1.62, 4.002, 16.512], [-1.611, 4.643, 16.578], [-6.687, 3.973, 18.787], [-3.014, 6.617, 18.749], [-3.47, 3.301, 18.749], [-5.765, 10.549, 18.766], [-6.236, 7.227, 18.809], [3.475, 5.294, 18.749], [-9.45, 7.911, 18.797], [0.261, 5.954, 18.73], [-0.197, 2.646, 18.716], [-7.625, 9.209, 18.739], [-8.058, 5.931, 18.798], [-4.41, 8.586, 18.795], [1.618, 3.995, 18.764], [-11.272, 6.582, 18.711], [-1.591, 4.636, 18.811], [-2.044, 1.344, 18.715], [-4.829, 5.283, 18.805], [-1.174, 7.903, 18.784], [-4.379, 8.555, 21.066], [-4.868, 5.281, 21.028], [-1.148, 7.925, 20.986], [-7.602, 9.235, 21.038], [-8.062, 5.945, 21.083], [1.62, 3.973, 20.983], [-11.301, 6.616, 21.008], [-1.588, 4.591, 21.018], [-2.051, 1.332, 20.946], [-9.462, 7.939, 21.063], [-5.796, 10.592, 20.991], [-6.239, 7.281, 21.037], [-0.184, 2.627, 20.959], [3.503, 5.263, 21.04], [-3.46, 3.319, 20.986], [0.237, 5.949, 20.971], [-6.697, 3.936, 21.008], [-2.983, 6.577, 20.992]]}}, {"contact_face": "(311)", "contact_strains_percent": [2.5, -5.8], "area_angstrom2": 98.4, "formula": "As46Ga23Hf48In24N54", "electron_barrier_eV": -0.27, "hole_barrier_eV": 0.79, "interface_energy_J_per_m2": 1.42, "rough_electron_barriers_at_the_semiconductors_upper_and_lower_faces_from_the_field_in_its_middle_eV": [-0.39, -0.15], "k_mesh": [4, 2, 1], "largest_force_eV_per_angstrom": 0.093, "relaxation_settled": true, "thickest_mixed_layer_angstrom": 0.0, "contact_atoms": 102, "contact_atoms_over_3.6_angstrom_from_the_semiconductors": 70, "structure_from_the_learned_potential": {"lattice_angstrom": [[4.154, 5.92, 0.0], [-12.462, 5.92, 0.0], [-5.235, 1.708, 36.87]], "species": ["N", "N", "N", "N", "N", "N", "Hf", "Hf", "Hf", "Hf", "Hf", "Hf", "N", "N", "N", "N", "N", "N", "Hf", "Hf", "Hf", "N", "Hf", "N", "N", "N", "N", "N", "Hf", "Hf", "Ga", "As", "As", "Ga", "As", "As", "In", "In", "Ga", "As", "As", "In", "In", "Ga", "Ga", "Ga", "Ga", "As", "As", "As", "As", "As", "In", "As", "In", "As", "In", "As", "In", "Ga", "As", "Ga", "As", "Ga", "As", "Ga", "As", "As", "In", "As", "In", "As", "In", "As", "In", "Ga", "As", "Ga", "As", "Ga", "As", "Ga", "As", "As", "In", "As", "In", "As", "In", "As", "In", "Ga", "As", "Ga", "As", "Ga", "As", "Ga", "As", "As", "As", "As", "In", "As", "In", "In", "In", "Ga", "Ga", "As", "As", "Ga", "Ga", "As", "As", "In", "As", "In", "In", "As", "In", "As", "As", "N", "N", "N", "Hf", "Hf", "N", "N", "Hf", "N", "Hf", "Hf", "Hf", "N", "N", "N", "N", "N", "N", "Hf", "Hf", "Hf", "Hf", "Hf", "Hf", "N", "N", "N", "N", "N", "N", "Hf", "Hf", "Hf", "Hf", "Hf", "Hf", "N", "N", "N", "N", "N", "N", "Hf", "Hf", "Hf", "Hf", "Hf", "Hf", "N", "N", "N", "N", "N", "N", "Hf", "Hf", "Hf", "Hf", "Hf", "Hf", "N", "N", "N", "N", "N", "N", "Hf", "Hf", "Hf", "Hf", "Hf", "Hf"], "cartesian_positions_angstrom": [[-6.624, 4.584, -15.413], [-1.106, 4.575, -15.419], [-8.012, 10.491, -15.333], [-7.276, 7.546, -15.261], [-1.726, 7.55, -15.283], [-0.369, 1.624, -15.313], [-3.45, 8.656, -14.505], [-8.272, 5.663, -14.488], [-2.715, 5.676, -14.45], [2.724, 5.66, -14.462], [-2.078, 2.742, -14.462], [-8.945, 8.668, -14.353], [-10.089, 6.734, -14.161], [-5.263, 9.701, -14.085], [-4.548, 6.73, -14.082], [-3.884, 3.853, -14.037], [0.97, 6.778, -13.971], [1.643, 3.833, -13.965], [0.674, 1.92, -13.272], [-0.755, 7.848, -13.155], [-6.184, 7.816, -13.092], [-2.343, 9.128, -12.874], [-6.795, 10.854, -12.947], [-0.93, 3.146, -12.815], [-7.757, 9.057, -12.769], [-1.599, 6.027, -12.765], [3.833, 6.007, -12.771], [-7.172, 6.01, -12.728], [-5.356, 4.883, -12.737], [0.034, 4.87, -12.602], [-8.626, 5.483, -11.427], [-10.324, 7.328, -11.125], [-4.69, 7.11, -10.867], [-0.275, 0.496, -10.824], [-4.154, 3.066, -10.752], [-0.001, 4.63, -9.682], [-2.398, 8.11, -9.788], [-1.654, 2.492, -9.765], [-5.043, 5.042, -9.424], [-8.167, 10.445, -9.312], [-7.739, 4.672, -9.301], [-5.92, 8.983, -9.321], [-10.374, 9.02, -9.15], [0.019, 5.87, -7.397], [-4.2, 5.858, -7.229], [-8.314, 11.835, -7.234], [-8.236, 5.999, -7.204], [-2.077, 1.392, -7.358], [-2.108, 7.18, -7.34], [-10.373, 7.261, -7.226], [-6.178, 7.373, -7.232], [-8.308, 4.557, -5.193], [-6.231, 8.88, -5.193], [-4.154, 4.557, -5.193], [-6.231, 2.96, -5.193], [-8.308, 10.478, -5.193], [-10.385, 8.88, -5.193], [0.0, 4.557, -5.193], [-2.077, 2.96, -5.193], [-8.308, 5.92, -3.116], [-6.231, 7.283, -3.116], [-4.154, 5.92, -3.116], [-2.077, 7.283, -3.116], [-12.462, 5.92, -3.116], [-10.385, 7.283, -3.116], [0.0, 5.92, -3.116], [-2.077, 1.363, -3.116], [-8.308, 4.557, -1.038], [-6.231, 8.88, -1.038], [-4.154, 4.557, -1.038], [-6.231, 2.96, -1.038], [-8.308, 10.478, -1.038], [-10.385, 8.88, -1.038], [0.0, 4.557, -1.038], [-2.077, 2.96, -1.038], [-8.308, 5.92, 1.038], [-6.231, 7.283, 1.038], [-4.154, 5.92, 1.038], [-2.077, 7.283, 1.038], [-12.462, 5.92, 1.038], [-10.385, 7.283, 1.038], [0.0, 5.92, 1.038], [-2.077, 1.363, 1.038], [-8.308, 4.557, 3.116], [-6.231, 8.88, 3.116], [-4.154, 4.557, 3.116], [-2.077, 8.88, 3.116], [-8.308, 10.478, 3.116], [-10.385, 8.88, 3.116], [0.0, 4.557, 3.116], [-2.077, 2.96, 3.116], [-8.308, 5.92, 5.193], [-6.231, 7.283, 5.193], [-4.154, 5.92, 5.193], [-2.077, 7.283, 5.193], [-12.462, 5.92, 5.193], [-10.385, 7.283, 5.193], [0.0, 5.92, 5.193], [-2.077, 1.363, 5.193], [-4.114, 4.462, 7.163], [-0.079, 4.355, 7.172], [-8.344, 10.475, 7.272], [-6.161, 9.061, 7.162], [-8.251, 4.745, 7.356], [-2.127, 8.952, 7.235], [-10.383, 8.812, 7.303], [-2.14, 2.732, 7.405], [-4.188, 5.967, 9.028], [-0.119, 5.586, 9.234], [-2.038, 7.154, 9.262], [-6.006, 7.605, 9.305], [-8.257, 11.687, 9.423], [-8.155, 6.264, 9.394], [1.93, 6.94, 9.495], [-10.419, 7.309, 9.474], [-5.031, 4.548, 11.114], [-0.758, 4.21, 11.326], [1.863, 3.154, 11.419], [-4.731, 8.693, 11.409], [-8.364, 10.438, 11.553], [-2.966, 2.604, 11.455], [-7.658, 5.171, 11.491], [-2.339, 7.566, 11.622], [-5.429, 7.998, 13.382], [-10.862, 8.008, 13.403], [-4.676, 5.015, 13.406], [-5.568, 3.195, 13.86], [-0.835, 6.149, 13.466], [0.307, 7.935, 13.456], [-6.039, 10.93, 13.563], [-7.083, 9.227, 13.7], [0.909, 5.087, 13.578], [-11.814, 6.213, 13.775], [-6.382, 6.164, 13.758], [-0.036, 3.32, 13.876], [-2.436, 7.243, 14.678], [-1.035, 1.356, 14.701], [-8.001, 7.279, 14.703], [-1.761, 4.337, 14.688], [-7.3, 4.278, 14.712], [-8.69, 10.22, 14.783], [-3.558, 5.397, 15.132], [-4.275, 8.337, 15.156], [-9.777, 8.35, 15.205], [-2.838, 2.429, 15.21], [-9.103, 5.377, 15.213], [1.987, 5.427, 15.208], [-5.31, 6.47, 15.924], [0.931, 3.519, 15.979], [-10.848, 6.484, 15.963], [-5.984, 9.414, 16.0], [-4.611, 3.504, 15.932], [0.28, 6.505, 16.072], [-6.37, 4.596, 16.739], [-7.052, 7.562, 16.732], [-7.739, 10.52, 16.755], [-0.131, 1.65, 16.753], [-0.826, 4.629, 16.74], [-1.519, 7.551, 16.724], [-8.164, 5.68, 17.339], [-8.849, 8.643, 17.348], [2.928, 5.688, 17.364], [-1.917, 2.74, 17.353], [-2.628, 5.686, 17.316], [-3.319, 8.633, 17.32], [-4.367, 6.777, 18.086], [-5.045, 9.736, 18.106], [-9.905, 6.779, 18.09], [1.869, 3.824, 18.098], [1.187, 6.795, 18.112], [-3.674, 3.831, 18.074], [-6.135, 7.864, 18.791], [-6.823, 10.823, 18.794], [0.786, 1.954, 18.787], [0.09, 4.914, 18.777], [-0.61, 7.865, 18.761], [-5.446, 4.904, 18.791], [-2.399, 8.942, 19.444], [-7.252, 5.976, 19.427], [-7.927, 8.942, 19.442], [3.838, 5.987, 19.433], [-1.016, 3.035, 19.448], [-1.718, 5.979, 19.438], [-4.12, 10.045, 20.223], [-8.97, 7.09, 20.188], [-9.661, 10.044, 20.19], [2.119, 7.084, 20.202], [-2.746, 4.133, 20.2], [-3.438, 7.086, 20.203], [-4.528, 5.231, 20.82], [-5.216, 8.16, 20.837], [-10.058, 5.23, 20.816], [-10.753, 8.156, 20.821], [1.004, 5.209, 20.821], [-3.832, 2.244, 20.786]]}, "structure_relaxed_in_r2scan": {"lattice_angstrom": [[4.154, 5.92, 0.0], [-12.462, 5.92, 0.0], [-5.19, 1.709, 36.862]], "species": ["N", "N", "N", "N", "N", "N", "Hf", "Hf", "Hf", "Hf", "Hf", "Hf", "N", "N", "N", "N", "N", "N", "Hf", "Hf", "Hf", "N", "Hf", "N", "N", "N", "N", "N", "Hf", "Hf", "Ga", "As", "As", "Ga", "As", "As", "In", "In", "Ga", "As", "As", "In", "In", "Ga", "Ga", "Ga", "Ga", "As", "As", "As", "As", "As", "In", "As", "In", "As", "In", "As", "In", "Ga", "As", "Ga", "As", "Ga", "As", "Ga", "As", "As", "In", "As", "In", "As", "In", "As", "In", "Ga", "As", "Ga", "As", "Ga", "As", "Ga", "As", "As", "In", "As", "In", "As", "In", "As", "In", "Ga", "As", "Ga", "As", "Ga", "As", "Ga", "As", "As", "As", "As", "In", "As", "In", "In", "In", "Ga", "Ga", "As", "As", "Ga", "Ga", "As", "As", "In", "As", "In", "In", "As", "In", "As", "As", "N", "N", "N", "Hf", "Hf", "N", "N", "Hf", "N", "Hf", "Hf", "Hf", "N", "N", "N", "N", "N", "N", "Hf", "Hf", "Hf", "Hf", "Hf", "Hf", "N", "N", "N", "N", "N", "N", "Hf", "Hf", "Hf", "Hf", "Hf", "Hf", "N", "N", "N", "N", "N", "N", "Hf", "Hf", "Hf", "Hf", "Hf", "Hf", "N", "N", "N", "N", "N", "N", "Hf", "Hf", "Hf", "Hf", "Hf", "Hf", "N", "N", "N", "N", "N", "N", "Hf", "Hf", "Hf", "Hf", "Hf", "Hf"], "cartesian_positions_angstrom": [[-6.603, 4.557, -15.416], [-1.094, 4.549, -15.423], [-7.996, 10.47, -15.335], [-7.267, 7.526, -15.294], [-1.711, 7.528, -15.3], [-0.352, 1.6, -15.313], [-3.429, 8.641, -14.53], [-8.259, 5.65, -14.528], [-2.703, 5.663, -14.476], [2.754, 5.635, -14.466], [-2.048, 2.733, -14.481], [-8.911, 8.635, -14.367], [-10.098, 6.703, -14.168], [-5.272, 9.657, -14.119], [-4.566, 6.694, -14.108], [-3.894, 3.804, -14.061], [0.97, 6.752, -14.01], [1.635, 3.797, -14.002], [0.716, 1.903, -13.261], [-0.731, 7.822, -13.156], [-6.15, 7.783, -13.057], [-2.361, 9.061, -12.87], [-6.79, 10.796, -13.002], [-0.926, 3.101, -12.804], [-7.75, 9.005, -12.772], [-1.6, 6.001, -12.787], [3.829, 5.978, -12.774], [-7.178, 5.976, -12.757], [-5.384, 4.835, -12.816], [0.016, 4.831, -12.635], [-8.663, 5.369, -11.453], [-10.295, 7.319, -11.124], [-4.701, 7.03, -10.845], [-0.212, 0.487, -10.83], [-4.194, 3.051, -10.737], [-0.037, 4.637, -9.696], [-2.417, 8.073, -9.806], [-1.684, 2.449, -9.806], [-5.024, 5.0, -9.384], [-8.146, 10.439, -9.291], [-7.739, 4.645, -9.281], [-5.915, 8.956, -9.347], [-10.387, 9.047, -9.22], [0.002, 5.866, -7.404], [-4.22, 5.872, -7.221], [-8.307, 11.846, -7.237], [-8.24, 6.009, -7.217], [-2.094, 1.384, -7.346], [-2.118, 7.188, -7.326], [-10.372, 7.297, -7.253], [-6.194, 7.387, -7.235], [-8.308, 4.557, -5.193], [-6.231, 8.88, -5.193], [-4.154, 4.557, -5.193], [-6.231, 2.96, -5.193], [-8.308, 10.478, -5.193], [-10.385, 8.88, -5.193], [0.0, 4.557, -5.193], [-2.077, 2.96, -5.193], [-8.308, 5.92, -3.116], [-6.231, 7.283, -3.116], [-4.154, 5.92, -3.116], [-2.077, 7.283, -3.116], [-12.462, 5.92, -3.116], [-10.385, 7.283, -3.116], [0.0, 5.92, -3.116], [-2.077, 1.363, -3.116], [-8.308, 4.557, -1.038], [-6.231, 8.88, -1.038], [-4.154, 4.557, -1.038], [-6.231, 2.96, -1.038], [-8.308, 10.478, -1.038], [-10.385, 8.88, -1.038], [0.0, 4.557, -1.038], [-2.077, 2.96, -1.038], [-8.308, 5.92, 1.038], [-6.231, 7.283, 1.038], [-4.154, 5.92, 1.038], [-2.077, 7.283, 1.038], [-12.462, 5.92, 1.038], [-10.385, 7.283, 1.038], [0.0, 5.92, 1.038], [-2.077, 1.363, 1.038], [-8.308, 4.557, 3.116], [-6.231, 8.88, 3.116], [-4.154, 4.557, 3.116], [-2.077, 8.88, 3.116], [-8.308, 10.478, 3.116], [-10.385, 8.88, 3.116], [0.0, 4.557, 3.116], [-2.077, 2.96, 3.116], [-8.308, 5.92, 5.193], [-6.231, 7.283, 5.193], [-4.154, 5.92, 5.193], [-2.077, 7.283, 5.193], [-12.462, 5.92, 5.193], [-10.385, 7.283, 5.193], [0.0, 5.92, 5.193], [-2.077, 1.363, 5.193], [-4.123, 4.486, 7.157], [-0.079, 4.349, 7.163], [-8.368, 10.494, 7.259], [-6.18, 9.093, 7.139], [-8.24, 4.743, 7.34], [-2.11, 8.943, 7.272], [-10.39, 8.789, 7.333], [-2.158, 2.739, 7.417], [-4.215, 6.043, 9.012], [-0.149, 5.568, 9.249], [-2.038, 7.159, 9.288], [-6.034, 7.694, 9.289], [-8.258, 11.697, 9.424], [-8.083, 6.239, 9.397], [1.923, 6.933, 9.484], [-10.381, 7.267, 9.49], [-4.883, 4.703, 11.106], [-0.765, 4.156, 11.296], [1.824, 3.156, 11.419], [-4.7, 8.692, 11.413], [-8.404, 10.424, 11.518], [-3.066, 2.629, 11.39], [-7.574, 5.094, 11.466], [-2.494, 7.27, 11.656], [-5.466, 7.981, 13.36], [-10.874, 7.974, 13.39], [-4.683, 5.01, 13.409], [-5.654, 3.13, 13.637], [-0.853, 6.097, 13.47], [0.262, 7.911, 13.422], [-6.069, 10.885, 13.549], [-7.138, 9.196, 13.614], [0.92, 5.058, 13.572], [-11.848, 6.179, 13.74], [-6.408, 6.114, 13.755], [-0.047, 3.296, 13.881], [-2.428, 7.235, 14.669], [-1.039, 1.341, 14.696], [-7.994, 7.262, 14.699], [-1.754, 4.317, 14.686], [-7.287, 4.251, 14.671], [-8.677, 10.197, 14.758], [-3.589, 5.362, 15.097], [-4.297, 8.316, 15.098], [-9.79, 8.308, 15.195], [-2.89, 2.397, 15.156], [-9.133, 5.325, 15.194], [1.974, 5.392, 15.207], [-5.317, 6.444, 15.916], [0.921, 3.487, 15.956], [-10.849, 6.457, 15.946], [-5.969, 9.388, 16.016], [-4.605, 3.489, 15.936], [0.279, 6.483, 16.047], [-6.348, 4.562, 16.704], [-7.029, 7.553, 16.701], [-7.72, 10.502, 16.722], [-0.118, 1.627, 16.735], [-0.81, 4.611, 16.733], [-1.499, 7.537, 16.673], [-8.143, 5.658, 17.32], [-8.842, 8.614, 17.328], [2.933, 5.658, 17.353], [-1.918, 2.71, 17.324], [-2.622, 5.665, 17.311], [-3.305, 8.614, 17.302], [-4.332, 6.762, 18.062], [-5.01, 9.716, 18.088], [-9.876, 6.744, 18.072], [1.895, 3.802, 18.066], [1.212, 6.773, 18.085], [-3.638, 3.808, 18.052], [-6.105, 7.835, 18.761], [-6.8, 10.794, 18.762], [0.821, 1.929, 18.773], [0.12, 4.891, 18.759], [-0.582, 7.836, 18.736], [-5.418, 4.882, 18.75], [-2.354, 8.921, 19.433], [-7.214, 5.952, 19.412], [-7.894, 8.915, 19.415], [3.876, 5.963, 19.412], [-0.988, 2.999, 19.426], [-1.674, 5.947, 19.429], [-4.067, 10.017, 20.199], [-8.924, 7.065, 20.161], [-9.62, 10.016, 20.155], [2.161, 7.054, 20.17], [-2.697, 4.106, 20.168], [-3.378, 7.066, 20.177], [-4.486, 5.199, 20.787], [-5.18, 8.119, 20.819], [-10.015, 5.192, 20.789], [-10.719, 8.124, 20.816], [1.041, 5.173, 20.796], [-3.787, 2.22, 20.777]]}}], "notes_on_the_results": {"notes": ["at electron barriers under 0.17 eV the Fermi level is inside r²SCAN's own conduction band, whose electrons may hold the barrier up", "the search could add or remove atoms at the chemical potentials given, as if from a reservoir, and the interface energy includes what that gained; had the two crystals been their only source, with pure elements left over or the alloy's proportions shifted, the same cells would give 2.03 J/m², or less if those elements reacted in turn", "the calculated gap is 0.2 to 0.4 eV narrower than the measured one"]}, "run_times": ["structure search with the learned potential PET-MAD, 7 runs (99 to 218 atoms): 493 to 1,071 s each on 16 vCPUs (AMD EPYC, Intel Xeon).", "r²SCAN relaxation in our DFT code, 2 runs (213 to 218 atoms): 426 to 570 s each on 60 vCPUs (Intel Xeon).", "r²SCAN single point in our DFT code (218 atoms): 1,026 s on 60 vCPUs (Intel Xeon).", "r²SCAN single point in our DFT code, 3 runs (195 to 213 atoms): 255 to 510 s each on 60 vCPUs (Intel Xeon).", "r²SCAN relaxation in our DFT code, 2 runs (195 to 201 atoms): 606 to 632 s each on 16 vCPUs (AMD EPYC)."]}